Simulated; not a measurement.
{"guest": "Ge", "face": "Ru(10-15)", "about": "Ge in place of Ru, from the face inwards. That bears on whether it gathers at the face of a growing film of Ru, or is buried in it. The face was cut from the crystal with a = 2.71, c = 4.28 Å. It has narrow (0001) terraces, between steps of both close-packed sorts.", "method": "Plane-wave PAW DFT in VASP 6.6.1, with its usual datasets at 450 eV. rev-vdW-DF2 made the structures, from the proposals of the learned potential PET-MAD. RPBE, BEEF-vdW and r²SCAN+rVV10 are single points on those, with all lengths scaled to each one's own lattice. The face is an ideal one, in a small cell with no other defect, and energies are electronic unless they say otherwise. The slab is Ru78, 9.6 Å thick with its lowest 21 atoms held, in a cell of 1.01 nm² by 23.3 Å. Its k-mesh is 2×3 shifted for structures and 3×4 shifted for energies, which are extrapolated from a Gaussian smearing of 0.2 eV, and have a dipole correction. The slab's runs have no spin, and each state was tested for a magnet from one start in rev-vdW-DF2. Against rev-vdW-DF2's, lengths are +0.9% in RPBE, +0.8% in BEEF-vdW, -0.3% in r²SCAN+rVV10. The guest is counted from solid Ge, and the atom that it replaces from solid Ru.", "search": "One Ru atom was replaced in each of 4 of its planes. At each site, PET-MAD relaxed 32 starts up to 1.5 Å off the site, and DFT the lowest one or two that stayed within 2.4 Å of it and left the other atoms on theirs. Any structure in which whole planes of the film had slid was set aside, even if lower, since these values are for the unfaulted film. The guest may be lower between the atoms, on top of the face, or where a neighbour has filled the site, none of which is sought here, and nor is any barrier.", "known_errors": ["Our check against measurements, mostly quoted ones, had only lone atoms in pure metals, with no halogen and only two on a lattice site. It added the interstitials' zero-point energies. For the deepest H's energy against the enthalpy of solution in the bulk, in 14 cases (H), rev-vdW-DF2 was off by a mean 0.11 eV (24% of their mean size), and by 21% in the changes between them, which met our mark. The first figure is 42% in RPBE, 52% in BEEF-vdW and 23% in r²SCAN+rVV10. For the face's state against the deepest, beside the enthalpy of segregation, in 15 cases (C, S, Si and H), rev-vdW-DF2 was off by a mean 0.29 eV (23% of their mean size), and by 56% in the changes between them, which missed our mark. The first figure is 25% in RPBE, 25% in BEEF-vdW and 30% in r²SCAN+rVV10. Those on a lattice site were off by 0.70 eV (50%) and 0.75 eV (79%), against measurements that we had marked beforehand as weak.", "In random samples, the differences between a case's states and tops moved by a mean 0.01 eV (1% of their mean size) and at most 0.10 eV, in 174 cases, with two more k-points each way in rev-vdW-DF2. Lone atoms' formation energies then moved by a mean 0.01 eV (1% of their mean size) and at most 0.14 eV, in 171 cases. The Bader charges' grid wasn't tested.", "Our DFT code, a second code with its own datasets, differed on the energies between states and tops by a mean 0.02 eV (1% of their mean size) and at most 0.14 eV, in 122 cases, and in r²SCAN+rVV10 by a mean 0.02 eV (1% of their mean size) and at most 0.15 eV, in 122 cases. It didn't repeat the formation energies.", "On lattice sites, a larger slab moved those differences in rev-vdW-DF2 by a mean 0.11 eV (13% of their mean size) and at most 0.53 eV, in 18 cases, and the formation energies by a mean 0.09 eV (5% of their mean size) and at most 0.59 eV, in 20 cases.", "Between the atoms, a larger slab moved those differences in rev-vdW-DF2 by a mean 0.08 eV (4% of their mean size) and at most 0.37 eV, in 9 cases, and the formation energies by a mean 0.05 eV (4% of their mean size) and at most 0.20 eV, in 9 cases.", "With three times the starts, on the same potential, 1 of 119 states and 1 of 15 tops were new or over 0.05 eV lower."], "sites": [{"site_under_the_outermost_atoms_Å": 0.0, "the_guest_lies": "in the site", "formation_energy_eV": {"rev-vdW-DF2": -2.13, "RPBE": -1.96, "BEEF-vdW": -2.01, "r²SCAN+rVV10": -2.26, "range": "0.30 eV, 14% of their mean size", "signs": "agree"}, "energy_over_that_at_3.9_Å_eV": {"rev-vdW-DF2": -2.37, "RPBE": -2.17, "BEEF-vdW": -2.19, "r²SCAN+rVV10": -2.4, "range": "0.23 eV, 10% of their mean size", "signs": "agree"}, "in_rev-vdW-DF2": {"move_off_the_site_Å": 0.07, "height_over_the_clean_face's_outermost_atoms_Å": 0.07, "nearest_neighbours_Å": {"Ru": [2.63, 2.67, 2.67, 2.7, 2.7, 2.74, 2.74]}, "bader_charge_e": 0.05, "largest_move_of_a_film_atom_Å": 0.08, "it_and_its_neighbours_Å": "Ge 0.00 0.00 0.07; Ru 0.67 0.07 -2.47; Ru -1.71 1.17 -1.61; Ru -1.43 -1.51 -1.61; Ru 2.30 -1.14 -0.76; Ru 2.00 1.61 -0.76; Ru 0.28 -2.73 0.02; Ru -0.31 2.73 0.02"}}, {"site_under_the_outermost_atoms_Å": 0.8, "the_guest_lies": "in the site", "formation_energy_eV": {"rev-vdW-DF2": -1.3, "RPBE": -1.2, "BEEF-vdW": -1.26, "r²SCAN+rVV10": -1.4, "range": "0.20 eV, 16% of their mean size", "signs": "agree"}, "energy_over_that_at_3.9_Å_eV": {"rev-vdW-DF2": -1.54, "RPBE": -1.41, "BEEF-vdW": -1.43, "r²SCAN+rVV10": -1.54, "range": "0.13 eV, 9% of their mean size", "signs": "agree"}, "in_rev-vdW-DF2": {"move_off_the_site_Å": 0.26, "height_over_the_clean_face's_outermost_atoms_Å": -0.57, "nearest_neighbours_Å": {"Ru": [2.65, 2.65, 2.65, 2.65, 2.72, 2.78, 2.78, 2.82, 2.82]}, "bader_charge_e": 0.16, "largest_move_of_a_film_atom_Å": 0.07, "it_and_its_neighbours_Å": "Ge 0.00 0.00 -0.57; Ru -2.36 1.08 -0.03; Ru 2.21 -1.14 -1.48; Ru 1.91 1.59 -1.48; Ru -2.07 -1.57 -0.04; Ru 0.57 0.06 -3.22; Ru 0.12 -2.77 -0.76; Ru -0.47 2.73 -0.76; Ru -1.74 1.17 -2.46; Ru -1.44 -1.52 -2.46"}}, {"site_under_the_outermost_atoms_Å": 2.3, "the_guest_lies": "in the site", "formation_energy_eV": {"rev-vdW-DF2": -0.08, "RPBE": -0.08, "BEEF-vdW": -0.14, "r²SCAN+rVV10": -0.23, "range": "0.15 eV, 113% of their mean size", "signs": "agree"}, "energy_over_that_at_3.9_Å_eV": {"rev-vdW-DF2": -0.32, "RPBE": -0.29, "BEEF-vdW": -0.32, "r²SCAN+rVV10": -0.37, "range": "0.08 eV, 25% of their mean size", "signs": "agree"}, "in_rev-vdW-DF2": {"move_off_the_site_Å": 0.07, "height_over_the_clean_face's_outermost_atoms_Å": -2.36, "nearest_neighbours_Å": {"Ru": [2.55, 2.55, 2.61, 2.61, 2.61, 2.64, 2.72, 2.72, 2.77, 2.77, 2.81, 2.81]}, "bader_charge_e": 0.35, "largest_move_of_a_film_atom_Å": 0.1, "it_and_its_neighbours_Å": "Ge 0.00 0.00 -2.36; Ru 0.13 -1.34 -0.20; Ru -0.17 1.34 -0.20; Ru -1.61 1.19 -4.03; Ru -1.31 -1.51 -4.03; Ru 2.15 0.23 -0.90; Ru 0.75 0.08 -4.89; Ru 2.06 1.61 -3.10; Ru 2.36 -1.14 -3.10; Ru -0.28 2.76 -2.31; Ru 0.32 -2.75 -2.31; Ru -2.08 -1.62 -1.39; Ru -2.38 1.13 -1.39"}}, {"site_under_the_outermost_atoms_Å": 3.9, "the_guest_lies": "in the site", "formation_energy_eV": {"rev-vdW-DF2": 0.24, "RPBE": 0.21, "BEEF-vdW": 0.18, "r²SCAN+rVV10": 0.14, "range": "0.10 eV, 52% of their mean size", "signs": "agree"}, "in_rev-vdW-DF2": {"move_off_the_site_Å": 0.02, "height_over_the_clean_face's_outermost_atoms_Å": -3.87, "nearest_neighbours_Å": {"Ru": [2.67, 2.67, 2.67, 2.69, 2.69, 2.72, 2.72, 2.72, 2.74, 2.74, 2.76, 2.76]}, "bader_charge_e": 0.24, "largest_move_of_a_film_atom_Å": 0.06, "it_and_its_neighbours_Å": "Ge 0.00 0.00 -3.87; Ru -1.61 1.18 -5.63; Ru 2.21 0.24 -2.39; Ru -1.31 -1.50 -5.64; Ru -0.15 1.35 -1.54; Ru 0.14 -1.35 -1.54; Ru 0.73 0.08 -6.48; Ru -2.36 1.10 -3.08; Ru -2.07 -1.59 -3.08; Ru 2.06 1.60 -4.69; Ru 2.36 -1.12 -4.69; Ru 0.30 -2.74 -3.88; Ru -0.30 2.74 -3.88"}}], "run_times": ["rev-vdW-DF2 single points on a crystal at several volumes in VASP, 2 runs (2 atoms): 370 to 756 s each on 16 vCPUs (AMD EPYC).", "RPBE single points on a crystal at several volumes in VASP, 2 runs (2 atoms): 40 to 45 s each on 16 vCPUs (AMD EPYC).", "BEEF-vdW single points on a crystal at several volumes in VASP, 2 runs (2 atoms): 384 to 414 s each on 16 vCPUs (AMD EPYC).", "r²SCAN+rVV10 single points on a crystal at several volumes in VASP, 2 runs (2 atoms): 132 to 207 s each on 16 vCPUs (AMD EPYC).", "a search with the learned potential PET-MAD, 5 runs (78 atoms): 44 to 75 s each on 16 vCPUs (AMD EPYC, Intel Xeon).", "rev-vdW-DF2 relaxation of a slab in VASP, with the learned potential PET-MAD choosing the steps, 6 runs (78 atoms): 1,621 to 2,689 s each on 16 vCPUs (AMD EPYC, Intel Xeon).", "rev-vdW-DF2 single point on a slab in VASP, with Bader's charges by critic2, 5 runs (78 atoms): 1,188 to 2,345 s each on 16 vCPUs (AMD EPYC, Intel Xeon).", "RPBE, BEEF-vdW and r²SCAN+rVV10 single points on a slab in VASP, 5 runs (78 atoms): 6,991 to 11,749 s each on 16 vCPUs (AMD EPYC, Intel Xeon).", "rev-vdW-DF2 test for spin in VASP, 5 runs (78 atoms): 2,540 to 3,873 s each on 16 vCPUs (AMD EPYC, Intel Xeon)."]}